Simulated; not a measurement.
{"formula": "SrCaZrTiO6", "space_group": "F-43m", "property": "relaxed structure and formation energy", "method": {"name": "r²SCAN", "program": "dft", "known_error": "On oxides and halides in our tests, it missed measured formation enthalpies by 0.07 eV per atom and volumes by 1% on average. Its competing phases and elements may have used any of our builds. Put on one zero, their energies agreed within 0.13 meV per atom in nine of ten, but about one magnetic run in fifty ended in another state."}, "notes": ["A learned potential took the relaxation's first steps, and DFT finished it. No distortion of lower symmetry was looked for, except any that an order of spins or orbitals brings, so the crystal may be unstable against one.", "The hull is built from a list of measured and predicted phases of these elements, in the same method. Most of those were relaxed by a learned potential and then loosely by DFT, which in a few left the potential's cell as it was.", "In our tests the cohesive energies of 22 transition metals missed by 0.4 eV per atom on average, and a compound carries its elements' errors in proportion.", "Our list of phases has no other structure of this formula, so none was compared.", "The relaxed crystal is itself among the listed phases, one from the Materials Project.", "The gap in r²SCAN is typically 20 to 30% too narrow, by our tests."], "structure": {"cell": {"a": 8.005}, "sites": [["Sr", "4a", 0, 0, 0], ["Ca", "4b", 0.5, 0.5, 0.5], ["Zr", "4c", 0.25, 0.25, 0.25], ["Ti", "4d", 0.75, 0.75, 0.75], ["O", "24g", 0.5074, 0.25, 0.25]], "relaxed_in": "r²SCAN", "before_relaxation": {"source": "a calculated one from the Materials Project", "space_group": "F-43m", "cell": {"a": 8.095}, "sites": [["Sr", "4a", 0, 0, 0], ["Ca", "4b", 0.5, 0.5, 0.5], ["Zr", "4c", 0.25, 0.25, 0.25], ["Ti", "4d", 0.75, 0.75, 0.75], ["O", "24g", 0.5079, 0.25, 0.25]]}}, "values": {"formation_energy_eV_per_atom": -3.438, "energy_above_hull_meV_per_atom": 86, "cohesive_energy_eV_per_atom": 6.57, "band_gap_eV": 2.94, "gap_is_direct": true, "least_direct_gap_eV": 2.94, "density_g_per_cm3": 4.7, "volume_Å3_per_atom": 12.83, "magnetic_order": "none", "dimensions_of_bonding": 3, "is_polar": false, "nearest_neighbours_Å": {"Ti–O": 1.94, "Zr–O": 2.06, "Ca–O": 2.83, "Sr–O": 2.83}, "neighbours": {"Sr": "12 O at 2.83 Å [SrO₁₂ cuboctahedron]", "Ca": "12 O at 2.83 Å [CaO₁₂ cuboctahedron]", "Zr": "6 O at 2.06 Å [ZrO₆ octahedron]", "Ti": "6 O at 1.94 Å [TiO₆ octahedron]", "O": "1 Ti at 1.94 Å, 1 Zr at 2.06 Å (Ti–O–Zr 180°), 2 Ca at 2.83 Å and 2 Sr at 2.83 Å"}, "shortest_distances_of_other_pairs_Å": {"Sr–Zr": 3.47, "Sr–Ti": 3.47, "Ca–Zr": 3.47, "Ca–Ti": 3.47}, "lowest_mixture_of_other_formulas": [{"formula": "CaZrO3", "space_group": "Pnma", "share_of_atoms": 0.5, "formation_energy_eV_per_atom": -3.595, "structure_is_from": "the Materials Project"}, {"formula": "SrTiO3", "space_group": "I4/mcm", "share_of_atoms": 0.5, "formation_energy_eV_per_atom": -3.454, "structure_is_from": "the Materials Project"}], "energy_above_that_mixture_meV_per_atom": 86}, "notes_on_the_results": {"notes": ["Through its 12 O, Sr shares faces with 6 Ca, 4 Zr and 4 Ti, and corners with 12 Sr. Through its 12 O, Ca shares faces with 6 Sr, 4 Zr and 4 Ti, and corners with 12 Ca. Through its 6 O, Zr shares faces with 4 Sr and 4 Ca, and corners with 6 Ti. Through its 6 O, Ti shares faces with 4 Sr and 4 Ca, and corners with 6 Zr.", "The formation energy is relative to fcc Sr (ferromagnetic in r²SCAN, unlike the real metal; the moments lower that metal by about 8 meV per Sr atom), fcc Ca, ω-Zr (lower in r²SCAN than its usual form), ω-Ti (lower in r²SCAN than its usual form) and O₂ molecules.", "No moments survive from a start with parallel spins.", "The band gap is direct, at Γ."]}, "run_times": {"relaxation_and_ground_state": ["The learned potential PET-MAD, first guess at the structure, which DFT may not use (10 atoms): 14 s on 4 vCPUs (AMD EPYC).", "r²SCAN single point, 2 runs (10 atoms): 8 s (4×4×4 k-mesh, spin-polarised) and 8 s (7×7×7 k-mesh) on 4 vCPUs (AMD EPYC).", "r²SCAN relaxation (10 atoms, 4×4×4 k-mesh, 4 steps): 9 s on 4 vCPUs (AMD EPYC).", "r²SCAN single point with band energies, 2 runs (10 atoms, 4×4×4 k-mesh): 6 s (bands at 2 k-points) and 10 s (bands at 32 k-points) on 4 vCPUs (AMD EPYC).", "Together these used 3.7 vCPU-minutes."]}}